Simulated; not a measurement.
{"formula": "BaCaZnAs2", "space_group": "Cmc2_1", "property": "spontaneous polarisation and its reversal", "method": {"name": "r²SCAN+rVV10, by the Berry phase along a path from a relaxed non-polar structure, at 0 K", "program": "The DFT code, with our own scripts for that structure, the path, the branch and the barrier", "known_error": "In our tests on 22 ferroelectric phases, the polarisation at 0 K was typically 28% from the one measured at finite temperature and usually too high, by half or more in all five with barriers under 5 meV per atom. At worst it was 6.6 times the measured one in SrBi₂Ta₂O₉ and 3.5 times in Sn₂P₂S₆, or 1.9 and 2.3 times other published values, which we took up only after seeing those misses. No measurement tests the barrier or the field."}, "notes": ["The polarisation is the change from the reference, a non-polar structure halfway to the reversed crystal, on the one branch that the Berry phase follows over 6 points of a path from there to the crystal, which are interpolated and not relaxed. It is the charge that this route carries, and one that moves other atoms, or turns whole molecules, can give another size or the opposite sign.", "The reference was relaxed with its symmetry held, and is given with its own axes, origin and order of sites.", "The shifts of the crystal's sites run from the reference to the crystal, and are measured from the mean of the As atoms.", "The reference is the top of the path. Another route could be easier.", "The ideal field comes from the path's steepest slope of the energy against the polarisation, with the whole crystal turning over at once. Real crystals switch at far lower fields, by moving the walls between domains, if they don't break down first.", "References were sought only in the crystal's primitive cell. An antipolar order that needs a larger cell wasn't tried, and could lie far lower, even below the crystal."], "caution": "Some of these results are doubtful; see the notes after them.", "values": {"spontaneous_polarisation_μC_per_cm2": 17.3, "switching_barrier_upper_bound_meV_per_atom": 34.8, "polar_well_depth_upper_bound_meV_per_atom": 34.8, "ideal_switching_field_upper_bound_MV_per_cm": 18.6, "its_components_along_the_axes_μC_per_cm2": {"c": 17.3}, "quanta_between_branches_μC_per_cm2": {"c": 43.0}, "shifts_along_the_polarisation_Å": {"Ba": -0.19, "Ca": 0.14, "Zn": 0.78, "As1": 0.13, "As2": -0.13}, "reference_band_gap_eV": 0.4, "reference_energy_above_the_crystal_meV_per_atom": 34.8, "reference_structure": {"space_group": "Cmcm", "cell": {"a": 4.333, "b": 17.208, "c": 7.185}, "sites": [["Ba", "4c", 0, 0.1981, 0.25], ["Ca", "4a", 0, 0, 0], ["Zn", "4c", 0, 0.4106, 0.25], ["As", "4c", 0, 0.5557, 0.25], ["As", "4c", 0, 0.8411, 0.25]]}}, "structure": {"cell": {"a": 4.327, "b": 17.239, "c": 7.05}, "sites": [["Ba", "4a", 0, 0.2016, 0], ["Ca", "4a", 0, 0.023, 0.2969], ["Zn", "4a", 0, 0.4111, 0.1373], ["As", "4a", 0, 0.1578, 0.5457], ["As", "4a", 0, 0.4442, 0.5086]], "relaxed_in": "r²SCAN+rVV10", "starting_structure": "a guess, made by putting other elements into another crystal's structure, and relaxing or resizing it with learned potentials"}, "ground_state": {"method": "r²SCAN+rVV10", "program": "dft", "energy_above_hull_meV_per_atom": 0, "magnetic_order": "none"}, "notes_on_the_results": {"notes": ["The path has a gap at every point that was calculated.", "The search went on to far references, which take a large shear, or a shift of over 1.2 Å for some atom or 0.56 Å as a root mean square, but any that DFT was given couldn't be relaxed, or changed too far as it relaxed.", "The remaining notes are on the crystal's structure and ground state.", "At its size, the gap in r²SCAN+rVV10 is typically 20 to 40% too narrow, by our tests, and can be under half the real one."]}, "run_times": {"this_property": ["r²SCAN+rVV10 relaxation, 3 runs (10 atoms): from 12 s (90 k-points, 4 steps) to 32 s (80 k-points, 17 steps) on 16 vCPUs (AMD EPYC), summing to 57 s.", "r²SCAN+rVV10 single point, 2 runs (10 atoms): 16 s (162 k-points) and 16 s (144 k-points) on 4 vCPUs (AMD EPYC).", "r²SCAN+rVV10 single point with band energies (10 atoms, 120 k-points, bands at 99 k-points): 11 s on 16 vCPUs (AMD EPYC).", "r²SCAN+rVV10 single point with band energies (10 atoms, 120 k-points, bands at 8 k-points): 14 s on 4 vCPUs (AMD EPYC).", "r²SCAN+rVV10 single point with Berry-phase polarisation, 6 runs (10 atoms, 245 k-points): 21 to 28 s each on 4 vCPUs (AMD EPYC), summing to 2.5 min.", "Together these used 31 vCPU-minutes."]}}